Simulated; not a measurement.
{"material": "amorphous B₀.₆Hf₀.₄O₁.₄₆N₀.₁₆ on Si", "family": "amorphous insulators on silicon, germanium and other cubic channels", "design": {"channel": "Si", "host": "B", "guest": "Hf", "share": 0.4, "nitrogen": 0.1}, "what": "one periodic stack of amorphous B₀.₆Hf₀.₄O₁.₄₆N₀.₁₆ and Si(001), with two interfaces", "formula": "Hf20B30N10O86Si88", "method": "A stack is periodic, with two abrupt interfaces on Si(001), and has no native oxide, interlayer, hydrogen or fixed charge. The insulator has just enough extra anions to take the electrons of the faces' cut bonds. The insulator was melted and quenched between the faces by the learned potential PET-MAD, with every mass set to 25 u, under restraints that keep the channel whole, its back bonds free of anions, the anions apart and the film unpolarised. Then r²SCAN relaxed it for up to about eight steps at one k-point, with the channel's inner planes held, and lined up the two sides by the potentials at their atoms. The insulator's edges are medians over 6 cells of the glass alone, which PET-MAD quenched and r²SCAN relaxed. They are from PBE0 with 1/ε∞ of exact exchange, in one snapshot of PET-MAD's zero-point and 300 K vibrations. The channel's edges are HSE06's at r²SCAN's lattice, with the valence edge raised as spin–orbit coupling raises r²SCAN's. The code is our DFT code, but for the channel's lattice and spin–orbit shift and the glass's ε∞, which are VASP's.", "check_against_measurements": {"summary": "This method failed its check, against internal photoemission from one group on 12 channels and photoemission from seven groups on silicon. Between channels, a change in the insulator's conduction edge over the channel's valence edge was 0.68 eV off (root mean square), where 0.5 was allowed and predicting no change gives 0.70. A change of insulator was 0.69 eV off for electrons, against 0.64, and 0.87 for holes, against 0.92. Without silica, both were about twice as far off as predicting no change. Against internal photoemission, the conduction edges of insulators other than silica lay 0.5 eV too low on silicon, on average, and 0.5 eV too high on germanium. Barriers for holes were 0.7 eV too high on average, and Al₂O₃'s and HfO₂'s on silicon 0.9 to 2.3 eV too high. Nine of the alloy channels weren't compared, SiGe among them. The channel's gap, which the barrier for electrons subtracts, is unchecked, as are the density, the permittivity and the bonds.", "properties": {}}, "caveats": ["The potential feels no long-range field, and it sets where the ions near the interface end up, and so the interface's dipole. Melting eight pairs again in r²SCAN moved their mean barriers by up to 0.7 eV, and the standard errors leave that out.", "A stack has a gap if r²SCAN gives it over 0.3 eV at its one k-point. The others are averaged in, and the mean is unsound if they are the majority.", "By our own rule, a cell is partly crystallised if its cations' strongest Bragg peak is over half a perfect crystal's. Glassy ones have 0.15 to 0.4 of it, and some lie between.", "The hybrid's gaps of these glasses can miss those of real films by about 2 eV either way. Silica's is 9.9 eV against a measured 8.9 (Afanas'ev and Stesmans, 2000)."], "this_stack": {"electron_barrier_ev": 1.4, "hole_barrier_ev": 4.232, "r2scan_gap_at_one_k_point_ev": 1.298}, "mean_of_all_stacks": {"electron_barrier_ev": 1.865, "hole_barrier_ev": 3.765, "percent_with_a_gap": 90.0}, "partly_crystallised": false, "strongest_bragg_peak_of_the_cations": 0.207, "mean_atom_of_the_channel_faces": {"bonds_to_insulator_anions": 2.0, "bonds_to_insulator_cations": 0.0, "bonds_along_the_face": 0.0, "share_with_under_four_bonds": 0.0}, "largest_force_left_ev_angstrom": 0.364, "quench_ps": 14.1, "structure_from_learned_potential": {"lattice_angstrom": [[10.88, 0.0, 0.0], [0.0, 10.88, 0.0], [0.0, 0.0, 31.383]], "sites_fractional": [["Si", 0.0202, 0.0183, 0.4361], ["Si", 0.2236, 0.2252, 0.4321], ["Si", 0.0288, 0.5187, 0.4345], ["Si", 0.2336, 0.7317, 0.4275], ["Si", 0.528, 0.0067, 0.4339], ["Si", 0.7284, 0.2283, 0.4369], ["Si", 0.5139, 0.5176, 0.4313], ["Si", 0.7305, 0.7094, 0.4351], ["Si", 0.1224, 0.3699, 0.3898], ["Si", 0.3767, 0.1172, 0.3928], ["Si", 0.121, 0.8776, 0.3892], ["Si", 0.3776, 0.6247, 0.3873], ["Si", 0.623, 0.3693, 0.3916], ["Si", 0.876, 0.1257, 0.3934], ["Si", 0.6322, 0.8636, 0.392], ["Si", 0.875, 0.6134, 0.3908], ["Si", 0.995, 0.2489, 0.3471], ["Si", 0.251, 0.9988, 0.347], ["Si", 0.995, 0.7486, 0.3474], ["Si", 0.2493, 0.4966, 0.3466], ["Si", 0.4962, 0.2473, 0.3478], ["Si", 0.7521, 0.9983, 0.3488], ["Si", 0.5016, 0.7522, 0.3462], ["Si", 0.7485, 0.493, 0.3472], ["Si", 0.125, 0.125, 0.3033], ["Si", 0.375, 0.375, 0.3033], ["Si", 0.125, 0.625, 0.3033], ["Si", 0.375, 0.875, 0.3033], ["Si", 0.625, 0.125, 0.3033], ["Si", 0.875, 0.375, 0.3033], ["Si", 0.625, 0.625, 0.3033], ["Si", 0.875, 0.875, 0.3033], ["Si", 0.0, 0.0, 0.26], ["Si", 0.25, 0.25, 0.26], ["Si", 0.0, 0.5, 0.26], ["Si", 0.25, 0.75, 0.26], ["Si", 0.5, 0.0, 0.26], ["Si", 0.75, 0.25, 0.26], ["Si", 0.5, 0.5, 0.26], ["Si", 0.75, 0.75, 0.26], ["Si", 0.125, 0.375, 0.2167], ["Si", 0.375, 0.125, 0.2167], ["Si", 0.125, 0.875, 0.2167], ["Si", 0.375, 0.625, 0.2167], ["Si", 0.625, 0.375, 0.2167], ["Si", 0.875, 0.125, 0.2167], ["Si", 0.625, 0.875, 0.2167], ["Si", 0.875, 0.625, 0.2167], ["Si", 0.0, 0.25, 0.1733], ["Si", 0.25, 0.0, 0.1733], ["Si", 0.0, 0.75, 0.1733], ["Si", 0.25, 0.5, 0.1733], ["Si", 0.5, 0.25, 0.1733], ["Si", 0.75, 0.0, 0.1733], ["Si", 0.5, 0.75, 0.1733], ["Si", 0.75, 0.5, 0.1733], ["Si", 0.125, 0.125, 0.13], ["Si", 0.375, 0.375, 0.13], ["Si", 0.125, 0.625, 0.13], ["Si", 0.375, 0.875, 0.13], ["Si", 0.625, 0.125, 0.13], ["Si", 0.875, 0.375, 0.13], ["Si", 0.625, 0.625, 0.13], ["Si", 0.875, 0.875, 0.13], ["Si", 0.0054, 0.9955, 0.0863], ["Si", 0.2541, 0.2484, 0.0846], ["Si", 0.9995, 0.4987, 0.084], ["Si", 0.2515, 0.7468, 0.0863], ["Si", 0.5022, 0.9991, 0.0883], ["Si", 0.7545, 0.2463, 0.0888], ["Si", 0.5003, 0.497, 0.0849], ["Si", 0.7534, 0.7452, 0.0852], ["Si", 0.1295, 0.3715, 0.0402], ["Si", 0.3826, 0.1189, 0.0429], ["Si", 0.1325, 0.8742, 0.0418], ["Si", 0.3695, 0.618, 0.0409], ["Si", 0.6307, 0.3657, 0.0453], ["Si", 0.8779, 0.1212, 0.0458], ["Si", 0.6289, 0.878, 0.0456], ["Si", 0.8681, 0.6186, 0.0376], ["Si", 0.9872, 0.2536, 0.0009], ["Si", 0.2871, 0.9725, 0.998], ["Si", 0.0157, 0.7367, 0.0002], ["Si", 0.2163, 0.5245, 0.9941], ["Si", 0.5302, 0.2224, 0.0019], ["Si", 0.7373, 0.0183, 0.0015], ["Si", 0.4866, 0.7667, 0.0061], ["Si", 0.7695, 0.4516, 0.9957], ["O", 0.2367, 0.3368, 0.8876], ["O", 0.3593, 0.4452, 0.825], ["O", 0.4695, 0.9437, 0.7214], ["O", 0.3138, 0.3914, 0.7249], ["O", 0.9856, 0.9083, 0.7173], ["O", 0.4911, 0.9717, 0.4827], ["B", 0.9845, 0.9551, 0.7605], ["B", 0.3983, 0.3394, 0.4777], ["B", 0.5807, 0.9323, 0.745], ["O", 0.5693, 0.6989, 0.9706], ["O", 0.9055, 0.0524, 0.7607], ["O", 0.1356, 0.2251, 0.5509], ["O", 0.2985, 0.3566, 0.5675], ["B", 0.817, 0.5925, 0.7604], ["N", 0.0493, 0.3889, 0.7929], ["O", 0.116, 0.6335, 0.984], ["O", 0.5775, 0.2827, 0.5654], ["B", 0.1626, 0.6501, 0.8761], ["O", 0.7482, 0.9871, 0.8433], ["B", 0.3417, 0.875, 0.6411], ["O", 0.812, 0.9625, 0.9605], ["N", 0.879, 0.6192, 0.7985], ["B", 0.7934, 0.666, 0.8882], ["O", 0.4029, 0.1054, 0.5603], ["O", 0.0761, 0.7336, 0.8683], ["B", 0.7182, 0.4434, 0.7969], ["N", 0.7938, 0.6796, 0.724], ["O", 0.2875, 0.6669, 0.873], ["Hf", 0.8414, 0.0315, 0.5887], ["O", 0.1253, 0.5257, 0.8825], ["Hf", 0.2334, 0.0348, 0.5749], ["O", 0.9861, 0.1325, 0.8337], ["O", 0.4964, 0.5104, 0.6998], ["O", 0.2439, 0.0278, 0.9527], ["O", 0.2612, 0.8884, 0.6088], ["N", 0.795, 0.358, 0.8181], ["B", 0.888, 0.6466, 0.6907], ["O", 0.6884, 0.6105, 0.6326], ["B", 0.0331, 0.7942, 0.7053], ["O", 0.2676, 0.874, 0.8467], ["Hf", 0.2469, 0.2479, 0.6826], ["O", 0.5195, 0.1312, 0.6378], ["B", 0.6974, 0.0929, 0.8616], ["O", 0.9944, 0.4864, 0.4842], ["B", 0.529, 0.0651, 0.8094], ["O", 0.7236, 0.4908, 0.5431], ["Hf", 0.8313, 0.0655, 0.6992], ["O", 0.9094, 0.2062, 0.5563], ["O", 0.9498, 0.9549, 0.9021], ["Hf", 0.4837, 0.5654, 0.8482], ["Hf", 0.9299, 0.2444, 0.788], ["B", 0.026, 0.1687, 0.56], ["O", 0.968, 0.7303, 0.6743], ["O", 0.4362, 0.4584, 0.471], ["O", 0.9649, 0.9529, 0.4783], ["O", 0.2449, 0.4763, 0.9454], ["O", 0.7575, 0.2804, 0.4844], ["B", 0.3353, 0.7703, 0.8488], ["O", 0.8161, 0.5457, 0.8797], ["O", 0.3896, 0.3522, 0.6578], ["B", 0.4351, 0.3954, 0.7006], ["B", 0.9093, 0.9072, 0.9402], ["O", 0.8648, 0.8631, 0.5669], ["O", 0.7415, 0.7039, 0.9257], ["B", 0.2539, 0.0733, 0.9122], ["O", 0.6341, 0.1191, 0.9856], ["O", 0.9549, 0.6079, 0.5467], ["B", 0.6211, 0.6717, 0.9327], ["O", 0.2261, 0.6195, 0.7754], ["O", 0.7048, 0.0865, 0.5511], ["Hf", 0.9394, 0.8023, 0.5146], ["B", 0.2157, 0.8391, 0.503], ["N", 0.7695, 0.8226, 0.7877], ["B", 0.5016, 0.3391, 0.9253], ["B", 0.204, 0.4408, 0.9066], ["Hf", 0.6686, 0.5331, 0.6881], ["O", 0.0181, 0.1876, 0.9562], ["N", 0.6817, 0.8916, 0.7184], ["O", 0.696, 0.3479, 0.6779], ["B", 0.2238, 0.7217, 0.7516], ["O", 0.4795, 0.2503, 0.4862], ["O", 0.7517, 0.483, 0.7536], ["Hf", 0.4268, 0.256, 0.602], ["O", 0.8858, 0.244, 0.7221], ["B", 0.6217, 0.2614, 0.6992], ["Hf", 0.2303, 0.4357, 0.7799], ["Hf", 0.9555, 0.1583, 0.8964], ["Hf", 0.9101, 0.3307, 0.6652], ["O", 0.8944, 0.151, 0.6455], ["B", 0.1825, 0.3479, 0.5547], ["O", 0.1213, 0.1257, 0.4493], ["O", 0.4654, 0.8625, 0.6352], ["N", 0.7611, 0.1704, 0.8899], ["O", 0.6179, 0.6155, 0.4477], ["O", 0.892, 0.3665, 0.9924], ["Hf", 0.5775, 0.9809, 0.6617], ["O", 0.1174, 0.7707, 0.5155], ["O", 0.2814, 0.1355, 0.7337], ["O", 0.4175, 0.1138, 0.7977], ["O", 0.2891, 0.7955, 0.4701], ["O", 0.5773, 0.1215, 0.8449], ["N", 0.5288, 0.3622, 0.8834], ["Hf", 0.3769, 0.2597, 0.8561], ["O", 0.3872, 0.8643, 0.9856], ["O", 0.7529, 0.9732, 0.642], ["B", 0.7512, 0.8023, 0.7424], ["O", 0.2758, 0.3085, 0.472], ["O", 0.0389, 0.0511, 0.5765], ["Hf", 0.8119, 0.5608, 0.5887], ["O", 0.716, 0.4388, 0.9476], ["O", 0.9706, 0.8093, 0.9573], ["O", 0.5551, 0.6173, 0.9018], ["N", 0.4679, 0.3043, 0.9628], ["O", 0.3582, 0.1184, 0.8948], ["O", 0.3209, 0.8048, 0.7518], ["O", 0.9366, 0.3444, 0.8867], ["O", 0.4437, 0.7392, 0.8306], ["O", 0.2382, 0.9507, 0.52], ["Hf", 0.7382, 0.3596, 0.8897], ["O", 0.2942, 0.8819, 0.6821], ["Hf", 0.7489, 0.3107, 0.5468], ["B", 0.3189, 0.1621, 0.7735], ["O", 0.1017, 0.4446, 0.5492], ["O", 0.1496, 0.0696, 0.8869], ["B", 0.8279, 0.7312, 0.8152], ["O", 0.8827, 0.5271, 0.6772], ["O", 0.2643, 0.2479, 0.799], ["N", 0.5952, 0.9716, 0.7876], ["O", 0.8035, 0.745, 0.4779], ["O", 0.6218, 0.5065, 0.813], ["O", 0.847, 0.39, 0.6046], ["B", 0.7072, 0.9277, 0.8079], ["B", 0.0212, 0.5141, 0.5261], ["O", 0.2657, 0.1577, 0.6281], ["O", 0.5142, 0.2947, 0.7174], ["O", 0.1261, 0.7376, 0.7242], ["O", 0.8179, 0.7534, 0.8581], ["B", 0.3578, 0.8763, 0.7191], ["O", 0.1317, 0.6261, 0.4391], ["O", 0.6643, 0.1406, 0.7042], ["Hf", 0.9605, 0.4808, 0.8412], ["Hf", 0.0889, 0.9182, 0.8544], ["Hf", 0.542, 0.1111, 0.5198], ["O", 0.639, 0.1079, 0.4476], ["O", 0.0883, 0.3248, 0.6717], ["O", 0.0485, 0.9068, 0.7922]]}, "structure_after_r2scan": {"lattice_angstrom": [[10.88, 0.0, 0.0], [0.0, 10.88, 0.0], [0.0, 0.0, 31.383]], "sites_fractional": [["Si", 0.0221, 0.0271, 0.4348], ["Si", 0.2265, 0.2303, 0.4316], ["Si", 0.0318, 0.5244, 0.4343], ["Si", 0.2353, 0.7361, 0.4276], ["Si", 0.529, 0.0112, 0.4337], ["Si", 0.7295, 0.2348, 0.4351], ["Si", 0.5156, 0.5254, 0.431], ["Si", 0.7323, 0.7145, 0.4354], ["Si", 0.1244, 0.3744, 0.3899], ["Si", 0.3783, 0.1205, 0.393], ["Si", 0.1212, 0.8804, 0.3897], ["Si", 0.3791, 0.6303, 0.3872], ["Si", 0.6221, 0.3747, 0.3915], ["Si", 0.8771, 0.131, 0.3925], ["Si", 0.6334, 0.8672, 0.3925], ["Si", 0.8763, 0.6173, 0.3915], ["Si", 0.9982, 0.2521, 0.3465], ["Si", 0.2522, 0.0004, 0.347], ["Si", 0.9965, 0.7503, 0.3474], ["Si", 0.2516, 0.4997, 0.3465], ["Si", 0.4976, 0.2493, 0.3476], ["Si", 0.7531, 0.0005, 0.3485], ["Si", 0.5042, 0.755, 0.3458], ["Si", 0.7504, 0.4959, 0.3471], ["Si", 0.125, 0.125, 0.3033], ["Si", 0.375, 0.375, 0.3033], ["Si", 0.125, 0.625, 0.3033], ["Si", 0.375, 0.875, 0.3033], ["Si", 0.625, 0.125, 0.3033], ["Si", 0.875, 0.375, 0.3033], ["Si", 0.625, 0.625, 0.3033], ["Si", 0.875, 0.875, 0.3033], ["Si", 0.0, 0.0, 0.26], ["Si", 0.25, 0.25, 0.26], ["Si", 0.0, 0.5, 0.26], ["Si", 0.25, 0.75, 0.26], ["Si", 0.5, 0.0, 0.26], ["Si", 0.75, 0.25, 0.26], ["Si", 0.5, 0.5, 0.26], ["Si", 0.75, 0.75, 0.26], ["Si", 0.125, 0.375, 0.2167], ["Si", 0.375, 0.125, 0.2167], ["Si", 0.125, 0.875, 0.2167], ["Si", 0.375, 0.625, 0.2167], ["Si", 0.625, 0.375, 0.2167], ["Si", 0.875, 0.125, 0.2167], ["Si", 0.625, 0.875, 0.2167], ["Si", 0.875, 0.625, 0.2167], ["Si", 0.0, 0.25, 0.1733], ["Si", 0.25, 0.0, 0.1733], ["Si", 0.0, 0.75, 0.1733], ["Si", 0.25, 0.5, 0.1733], ["Si", 0.5, 0.25, 0.1733], ["Si", 0.75, 0.0, 0.1733], ["Si", 0.5, 0.75, 0.1733], ["Si", 0.75, 0.5, 0.1733], ["Si", 0.125, 0.125, 0.13], ["Si", 0.375, 0.375, 0.13], ["Si", 0.125, 0.625, 0.13], ["Si", 0.375, 0.875, 0.13], ["Si", 0.625, 0.125, 0.13], ["Si", 0.875, 0.375, 0.13], ["Si", 0.625, 0.625, 0.13], ["Si", 0.875, 0.875, 0.13], ["Si", 0.0044, 0.9972, 0.0861], ["Si", 0.2508, 0.2504, 0.0847], ["Si", 0.9957, 0.5023, 0.0843], ["Si", 0.2488, 0.7496, 0.0859], ["Si", 0.4963, 0.0032, 0.0885], ["Si", 0.7511, 0.251, 0.0888], ["Si", 0.4979, 0.4994, 0.0852], ["Si", 0.7517, 0.7472, 0.0857], ["Si", 0.1231, 0.3744, 0.0411], ["Si", 0.3767, 0.122, 0.0415], ["Si", 0.1304, 0.8772, 0.0399], ["Si", 0.3678, 0.621, 0.0409], ["Si", 0.6262, 0.3704, 0.0445], ["Si", 0.8771, 0.1262, 0.0468], ["Si", 0.6217, 0.8776, 0.0479], ["Si", 0.8676, 0.626, 0.0366], ["Si", 0.9794, 0.261, 0.0005], ["Si", 0.284, 0.9755, 0.9958], ["Si", 0.0178, 0.7392, 0.9975], ["Si", 0.2132, 0.5259, 0.9971], ["Si", 0.5297, 0.222, 0.0023], ["Si", 0.7317, 0.0188, 0.0075], ["Si", 0.4831, 0.7705, 0.0059], ["Si", 0.7648, 0.4626, 0.9968], ["O", 0.2305, 0.3245, 0.8919], ["O", 0.3367, 0.4572, 0.8271], ["O", 0.4719, 0.9727, 0.717], ["O", 0.3219, 0.4062, 0.724], ["O", 0.9674, 0.929, 0.727], ["O", 0.4972, 0.9815, 0.4838], ["B", 0.9547, 0.9819, 0.7696], ["B", 0.4007, 0.3488, 0.4771], ["B", 0.5788, 0.9557, 0.7426], ["O", 0.568, 0.7055, 0.97], ["O", 0.886, 0.0848, 0.7651], ["O", 0.145, 0.2471, 0.5495], ["O", 0.3119, 0.3748, 0.5649], ["B", 0.8141, 0.6154, 0.761], ["N", 0.0446, 0.425, 0.7956], ["O", 0.1154, 0.6331, 0.9808], ["O", 0.5913, 0.3016, 0.565], ["B", 0.1511, 0.6294, 0.885], ["O", 0.7348, 0.0088, 0.8432], ["B", 0.3565, 0.8913, 0.6369], ["O", 0.8065, 0.9495, 0.9696], ["N", 0.8748, 0.6437, 0.7987], ["B", 0.7902, 0.6962, 0.8866], ["O", 0.4155, 0.1247, 0.5581], ["O", 0.0546, 0.6916, 0.8675], ["B", 0.7103, 0.4666, 0.7962], ["N", 0.7951, 0.7036, 0.7247], ["O", 0.2703, 0.6646, 0.8866], ["Hf", 0.854, 0.0493, 0.5877], ["O", 0.1188, 0.5087, 0.8931], ["Hf", 0.2461, 0.0558, 0.5709], ["O", 0.98, 0.1824, 0.8345], ["O", 0.5044, 0.528, 0.6983], ["O", 0.2425, 0.0268, 0.9491], ["O", 0.2765, 0.9109, 0.6051], ["N", 0.7874, 0.3861, 0.819], ["B", 0.9011, 0.6654, 0.6969], ["O", 0.6986, 0.6315, 0.6312], ["B", 0.0421, 0.8257, 0.7194], ["O", 0.2269, 0.8562, 0.8535], ["Hf", 0.2533, 0.2707, 0.6788], ["O", 0.5309, 0.1543, 0.6371], ["B", 0.6821, 0.1156, 0.8606], ["O", 0.9947, 0.4916, 0.4844], ["B", 0.5177, 0.0841, 0.8065], ["O", 0.7272, 0.5093, 0.5395], ["Hf", 0.8435, 0.0942, 0.6986], ["O", 0.9189, 0.2284, 0.5556], ["O", 0.9179, 0.9715, 0.906], ["Hf", 0.4745, 0.5649, 0.8501], ["Hf", 0.9228, 0.2819, 0.7881], ["B", 0.0356, 0.1907, 0.5589], ["O", 0.0023, 0.7373, 0.6914], ["O", 0.4335, 0.469, 0.4702], ["O", 0.9639, 0.9677, 0.478], ["O", 0.2503, 0.459, 0.9515], ["O", 0.757, 0.2852, 0.4837], ["B", 0.3051, 0.7613, 0.8574], ["O", 0.8013, 0.5749, 0.8778], ["O", 0.397, 0.3734, 0.6555], ["B", 0.4414, 0.4134, 0.6991], ["B", 0.8975, 0.9114, 0.9438], ["O", 0.8745, 0.8795, 0.5668], ["O", 0.7311, 0.7373, 0.9217], ["B", 0.2355, 0.0626, 0.9072], ["O", 0.6325, 0.1169, 0.9878], ["O", 0.9632, 0.6225, 0.5451], ["B", 0.617, 0.6879, 0.9312], ["O", 0.2309, 0.6341, 0.7664], ["O", 0.7148, 0.1006, 0.5523], ["Hf", 0.943, 0.8178, 0.5129], ["B", 0.2208, 0.8546, 0.5009], ["N", 0.7609, 0.8435, 0.7883], ["B", 0.4924, 0.3409, 0.9231], ["B", 0.2023, 0.4256, 0.9137], ["Hf", 0.6754, 0.5575, 0.6867], ["O", 0.0105, 0.1999, 0.9546], ["N", 0.6786, 0.9096, 0.7178], ["O", 0.7048, 0.3709, 0.6768], ["B", 0.2459, 0.7474, 0.7512], ["O", 0.4862, 0.2638, 0.4859], ["O", 0.7494, 0.5065, 0.7537], ["Hf", 0.4387, 0.2753, 0.5996], ["O", 0.8999, 0.2689, 0.7202], ["B", 0.6303, 0.283, 0.697], ["Hf", 0.2257, 0.4537, 0.7778], ["Hf", 0.9401, 0.1759, 0.8956], ["Hf", 0.9192, 0.3579, 0.6628], ["O", 0.9047, 0.1775, 0.6443], ["B", 0.1953, 0.3691, 0.5523], ["O", 0.1238, 0.1322, 0.4495], ["O", 0.4813, 0.8854, 0.6318], ["N", 0.7444, 0.1926, 0.8892], ["O", 0.6201, 0.6207, 0.449], ["O", 0.8822, 0.3714, 0.9911], ["Hf", 0.5913, 0.0028, 0.6593], ["O", 0.121, 0.7897, 0.5141], ["O", 0.2714, 0.1536, 0.7296], ["O", 0.4071, 0.13, 0.7932], ["O", 0.2941, 0.8055, 0.4691], ["O", 0.5621, 0.1425, 0.8425], ["N", 0.5103, 0.3775, 0.8817], ["Hf", 0.3626, 0.263, 0.8543], ["O", 0.3856, 0.868, 0.9841], ["O", 0.7709, 0.9941, 0.643], ["B", 0.7485, 0.8243, 0.7423], ["O", 0.2796, 0.3123, 0.4718], ["O", 0.0497, 0.0733, 0.5757], ["Hf", 0.8128, 0.5865, 0.5838], ["O", 0.7107, 0.4631, 0.9483], ["O", 0.9759, 0.8136, 0.9528], ["O", 0.5548, 0.6294, 0.9002], ["N", 0.4729, 0.2936, 0.9598], ["O", 0.3317, 0.108, 0.8843], ["O", 0.3587, 0.8054, 0.7465], ["O", 0.9169, 0.3681, 0.89], ["O", 0.4082, 0.7346, 0.8358], ["O", 0.2434, 0.9678, 0.5173], ["Hf", 0.7279, 0.3837, 0.8907], ["O", 0.3088, 0.8819, 0.678], ["Hf", 0.7584, 0.3308, 0.5442], ["B", 0.3068, 0.1783, 0.7696], ["O", 0.1187, 0.4682, 0.5468], ["O", 0.1221, 0.0499, 0.887], ["B", 0.8296, 0.7569, 0.8144], ["O", 0.8912, 0.5493, 0.6811], ["O", 0.2505, 0.2615, 0.7958], ["N", 0.5871, 0.9912, 0.7859], ["O", 0.804, 0.7546, 0.4787], ["O", 0.6065, 0.5229, 0.81], ["O", 0.8567, 0.4209, 0.6029], ["B", 0.6975, 0.9491, 0.8075], ["B", 0.0293, 0.5285, 0.5246], ["O", 0.2756, 0.1772, 0.6255], ["O", 0.5213, 0.312, 0.7148], ["O", 0.1479, 0.8214, 0.7401], ["O", 0.8375, 0.7838, 0.8579], ["B", 0.3756, 0.8864, 0.7142], ["O", 0.1364, 0.6297, 0.4418], ["O", 0.6756, 0.163, 0.7026], ["Hf", 0.9577, 0.5106, 0.846], ["Hf", 0.0482, 0.8926, 0.8634], ["Hf", 0.5562, 0.1246, 0.5167], ["O", 0.6405, 0.1143, 0.4474], ["O", 0.097, 0.3531, 0.6685], ["O", 0.0053, 0.9306, 0.8039]]}, "definitions": "The barrier for holes is the channel's valence edge less the insulator's, and that for electrons is the insulator's conduction edge less the channel's. By our own rule, the glass's valence edge passes over one filled level for every 20 anions, which in oxides usually puts it 0.2 to 0.7 eV under the highest, and with nitrogen can put it further. Its conduction edge passes over up to as many empty levels that are spread over fewer than ten atoms.", "run_times": ["r²SCAN and HSE06 on the channel's crystal in our DFT code (8 atoms): 26 s on 16 vCPUs (Intel Xeon).", "melt, quench and vibrations of the glass with PET-MAD, 6 runs (118 atoms): 1,374 to 3,660 s each on 4 vCPUs (AMD EPYC, Intel Xeon).", "r²SCAN relaxation of the glass in our DFT code, 6 runs (118 atoms): 161 to 790 s each on 16 vCPUs (AMD EPYC, Intel Xeon).", "levels of the glass in our DFT code, once with HSE06 and twice with dielectric-dependent PBE0, 6 runs (118 atoms): 433 to 765 s each on 16 vCPUs (AMD EPYC, Intel Xeon).", "melt and quench of the insulator on the channel with PET-MAD, 10 runs (234 atoms): 495 to 1,860 s each on 16 vCPUs (AMD EPYC, Intel Xeon).", "r²SCAN relaxation of the stack in our DFT code, 10 runs (234 atoms): 176 to 423 s each on 16 vCPUs (AMD EPYC, Intel Xeon)."]}